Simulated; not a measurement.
{"formula": "Tl2PaI2Br4", "space_group": "C2/m", "property": "effective masses", "method": {"name": "r²SCAN+rVV10 without spin–orbit coupling or phonons, as the bare bands' conductivity masses, averaged over each edge's carriers at 300 K", "program": "The DFT code and BoltzTraP2 26.3.1"}, "notes": ["A carrier's mass is the harmonic mean over directions.", "The distance to the next band is the least at one k-point, among the states within 0.1 eV of the edge.", "A density-of-states mass is that of one band with both spins which would hold as many carriers.", "The moments are held in their order, which a real crystal may have lost at 300 K. Another order, even of nearly the same energy, can halve or double a heavy mass.", "Values are capped at 50 mₑ. A heavier mass is only rough, and the interpolation's noise can make it far too light.", "In reality an actinide's 5f bands are much changed by spin–orbit coupling and by correlation, which are left out, so the figures for any edge that is made of them are only a rough guide.", "Coordinates of k are in the reciprocal axes of the conventional cell.", "The remaining notes are on the crystal's structure and ground state.", "Few compounds of Pa have been made, so a missing competing phase is likelier than usual.", "A partly filled 5f shell has several states in r²SCAN, and a calculation can end in one that is up to 0.1 eV per atom above the lowest, with another gap and another ranking of the magnetic orders.", "r²SCAN puts the filled 5f levels of protactinium too high and the empty ones too low, so the real gap may be much wider than r²SCAN's, as it was by 1.5 to 2 eV in our tests of three dioxides.", "With spin–orbit coupling a gap in r²SCAN+rVV10 is usually too narrow, so it needn't be nearer the real one than the gap without.", "r²SCAN+rVV10 can choose the wrong magnetic order, or give one to a crystal that really has none."], "caution": "Some of these results are doubtful; see the notes after them.", "structure": {"cell": {"a": 13.979, "b": 7.565, "c": 7.7, "beta": 124.47}, "sites": [["Tl", "4i", 0.2436, 0, 0.7923], ["Pa", "2a", 0, 0, 0], ["I", "4i", 0.2569, 0, 0.351], ["Br", "8j", 0.0449, 0.2554, 0.7938]], "relaxed_in": "r²SCAN+rVV10", "starting_structure": "a calculated one from the Alexandria database"}, "values": {"electron_mass_mₑ": 4.8, "electron_masses_by_direction_mₑ": {"at 24° from the normal to the ab plane": 3.2, "along b": 5.2, "at 5° from [10−1]": 8.3}, "electron_density_of_states_mass_mₑ": 2.5, "effective_density_of_conduction_states_at_300_K_per_cm3": 9.8e+19, "conduction_bottom_at": "zone-boundary point k = (0, 0, 0.5)", "distance_to_the_next_conduction_band_of_its_spin_eV": 0.04, "distance_to_the_conduction_bottom_of_the_other_spin_eV": 0.49, "hole_mass_mₑ": "over 50", "hole_masses_by_direction_mₑ": {"at 6° from [10−1]": "over 50", "at 25° from the normal to the ab plane": "over 50", "along b": "over 50"}, "hole_density_of_states_mass_mₑ": 14, "effective_density_of_valence_states_at_300_K_per_cm3": 1.3e+21, "valence_top_at": "Γ", "distance_to_the_next_valence_band_of_its_spin_eV": 1.85, "distance_to_the_valence_top_of_the_other_spin_eV": 1.85}, "ground_state": {"method": "r²SCAN+rVV10", "program": "dft", "energy_above_hull_meV_per_atom": 16, "magnetic_order": "ferromagnetic", "kind_of_order_is_decided_in_this_method": false}, "notes_on_the_results": {"notes": ["Holes, whose edge lies at Γ: 79 mₑ at 6° from [10−1], 180 at 25° from the normal to the ab plane and 230 along b, with a harmonic mean of 130. Their density-of-states mass, that of one band with both spins which would hold as many carriers as all their valleys do, is 13.7 mₑ. At the edge's own wavevector, the next band of its spin lies 1.93 eV lower. Among the states within 0.1 eV of the edge, that vertical distance falls to about 1.85 eV. The other spin's edge lies about 1.85 eV lower.", "The gap of these bands, 1.08 eV, is well under HSE06's, 3.09, so their edges may be other states than the real ones, or have other shapes.", "The remaining notes are on the crystal's structure and ground state.", "The ground state's moments on protactinium are the spins alone, without the orbital moments that spin–orbit coupling brings. The real moments on protactinium, and their order, may be quite different, or they may vanish.", "The magnetic order is undecided, since the lowest states are too close to rank with confidence. The spins lie 7.6 Å or more apart and hardly couple, so they would be paramagnetic at all but the lowest temperatures.", "The gap depends on the order: in r²SCAN+rVV10 and on the same k-points, another state, with opposed spins and no net moment, has a gap that is 0.07 eV wider."], "on_the_method": {"known_error": "We have no test on magnets or on bands as narrow as its electrons' and holes', whose masses depend strongly on the functional, and whose real carriers often hop as small polarons."}}, "run_times": {"this_property": ["r²SCAN+rVV10 single point with band energies, 5 runs (9 atoms, 128 k-points, spin-polarised): from 8 s (bands at 14 k-points) to 60 s (bands at 320 k-points) on 16 vCPUs, summing to 3.1 min.", "BoltzTraP2, band interpolation and Boltzmann transport (9 atoms, 5 bands, 327 irreducible k-points): 4 s on 4 vCPUs (Intel Xeon).", "Together these used 50 vCPU-minutes."]}}